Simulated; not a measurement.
{"formula": "CdS", "space_group": "F-43m", "property": "doping limits", "method": {"name": "r²SCAN supercells of the charged native defects, at one k-point, corrected for their size, and set against HSE06's band edges, with the energies of some that come near setting a limit from a larger supercell of 128 atoms", "program": "VASP 6.6.1, with our DFT code for the band edges and the permittivity, and pydefect 0.10.1 for the correction", "known_error": "Where two crystals' limits differed by 0.75 eV or more, the one with the lower value had reached the higher measured carrier density in 26 of 26 p-type pairs, mostly against three oxides, and 36 of 47 n-type ones, and in wide gaps the limits can be too hopeful by 0.7 eV or more."}, "notes": ["The limits are from vacancies of Cd and S; interstitial Cd and S; the antisites S on Cd and Cd on S. Net charges are in brackets, with any spin. With its electrons paired, each is taken at its usual charges, or, if it has none, at growing charges of both signs, up to one that is too great for it, and beyond 4 only as far as its ions' full charges lead. Unpaired electrons are tried where one of those states has a level for them. A listed state needn't be the defect's stable one anywhere in the gap, and at a high charge may include carriers that the host traps beside it. The supercell has 54 atoms, and its images lie 12.5 Å apart. There, at one mean-value k-point, away from Γ, VASP relaxed 29 defect structures with PBEsol, and then, with r²SCAN, each defect's best at each charge that it held. A relaxation stops, often at its first step in the second functional, once it is predicted to gain under 4 meV more in the first or 8 meV in the second, and that gain is counted. One that runs out of steps may have up to 50 meV left. The size correction (after Kumagai and Oba) uses a static permittivity of 9.1.", "A limit is the Fermi level at which the first of these native defects costs nothing, and says nothing of whether a dopant dissolves or is shallow.", "The remaining notes are on the crystal's structure and ground state.", "The gap in r²SCAN is typically 20 to 30% too narrow, by our tests."], "caution": "Some of these results are doubtful; see the notes after them.", "values": {"host_band_gap_eV": 2.11, "p_type_limit_above_valence_band_eV": -0.05, "n_type_limit_below_conduction_band_eV": -0.96, "growth_for_these_limits": "the best for each doping"}, "structure": {"cell": {"a": 5.878}, "sites": [["Cd", "4a", 0, 0, 0], ["S", "4c", 0.25, 0.25, 0.25]], "relaxed_in": "r²SCAN", "starting_structure": "a measured one from the Crystallography Open Database"}, "ground_state": {"method": "r²SCAN", "program": "our DFT code", "energy_above_hull_meV_per_atom": 0, "magnetic_order": "none"}, "notes_on_the_results": {"notes": ["Aligned by the mean electrostatic potential, HSE06's valence-band top lies 0.38 eV below r²SCAN's, and its conduction-band bottom 0.20 eV above r²SCAN's, whose gap is 1.53 eV with the supercell's settings. The chemical potentials are bounded by the crystal's competing phases, calculated in our DFT code with r²SCAN at 0 K. Any lower form of its own formula is ignored.", "With r²SCAN, VASP also relaxed the defects that come within 0.2 eV of setting a limit in a larger supercell, of 128 atoms whose images lie 16.6 Å apart, and corrected them likewise. That changed their energies by −0.05 eV for interstitial Cd (2+), −0.03 eV for the S vacancy (2+) and −0.01 eV for the Cd vacancy (2−). The results include those changes, while the structures and the other defects' energies are the first cell's. The first cell alone gave a p-type limit of −0.08 eV and an n-type limit of −0.97 eV. In our tests, doubling the cell once more moved such defects' pinning levels by 0.03 eV on average, either way, and by 0.16 at most.", "p-type limit: −0.05 eV, counted from the valence-band top into the gap, and so inside the band. Only with the Fermi level there would interstitial Cd (2+) cost nothing. By HSE06's edges that is too near the edge to tell whether p-type doping is hindered. This is in the growth that favours p-type doping most, with chemical potentials, counted from the elements at 0 K, of −1.61 eV for Cd and 0.00 eV for S, in equilibrium with elemental S.", "In that growth, with the Fermi level at the valence-band top, the formation energies, in the order in which the donors would pin it, are 0.10 eV for interstitial Cd (2+), 0.40 eV for the S vacancy (2+), 0.96 eV for S on Cd (2+), 2.43 eV for Cd on S (4+), 2.34 eV for Cd on S (3+, spin 1/2), 2.27 eV for Cd on S (2+), 1.26 eV for S on Cd (+, spin 1/2) and 3.93 eV for Cd on S (+, spin 1/2). Where a defect costs more at a greater charge, by these energies it never takes that charge with the Fermi level in the gap. Interstitial Cd (2+) has 4 S at 2.54 Å.", "n-type limit: −0.96 eV, counted from the conduction-band bottom into the gap, and so inside the band. Only with the Fermi level there would the Cd vacancy (2−) cost nothing. This is in the growth that favours n-type doping most, with chemical potentials, counted from the elements at 0 K, of 0.00 eV for Cd and −1.61 eV for S, in equilibrium with elemental Cd.", "In that growth, with the Fermi level at the conduction-band bottom, the formation energies, in the order in which the acceptors would pin it, are 1.92 eV for the Cd vacancy (2−), 2.51 eV for the S vacancy (2−), 1.88 eV for the S vacancy (−, spin 1/2), 4.52 eV for Cd on S (2−), 4.64 eV for interstitial S (2−), 3.19 eV for Cd on S (−, spin 1/2), 3.39 eV for the Cd vacancy (−, spin 1/2) and 4.53 eV for interstitial S (−, spin 1/2). Where a defect costs more at a greater charge, by these energies it never takes that charge with the Fermi level in the gap. Around the Cd vacancy (2−), its 4 nearest S (at first 2.55 Å away) move about 0.15 Å inwards.", "S on Cd (4+) and S on Cd (3+) are left out, since each doesn't hold that charge here, and takes electrons from the valence band or from distant atoms. Cd on S (4−) and Cd on S (3−) are left out, since each doesn't hold that charge here, and gives electrons to the conduction band or to distant atoms. Whether a defect holds a charge was tested only in PBEsol or r²SCAN, so a state that is left out might be held with the Fermi level between r²SCAN's band edge and HSE06's. Both limits lie beyond r²SCAN's own band edges, so such a state could pin the Fermi level sooner. A hole or an electron in a wide orbital that is made of a band's own states is taken to move with that band's edge from r²SCAN to HSE06. The formation energies above include that change, which is 0.38 eV for the Cd vacancy (−, spin 1/2) and 0.39 eV for Cd on S (2−). Far inside a band, a charge state that wasn't calculated can form first. So may one that the defect doesn't hold at the band's edge. Such a limit can therefore be too hopeful, by up to about 1 eV.", "Another form of this crystal is 3 meV per atom lower, so this one may be unstable to a distortion that this supercell can't hold."]}, "run_times": {"this_property": ["Our DFT code, r²SCAN single point (2 atoms, 6×6×6 k-mesh): 3 s on 4 vCPUs (AMD EPYC).", "Our DFT code, HSE06 single point (2 atoms, 6×6×6 k-mesh): 4 s on 16 vCPUs (AMD EPYC).", "Our DFT code, r²SCAN single point with band energies (2 atoms, 7×7×7 k-mesh, bands at 4 k-points): 4 s on 4 vCPUs (AMD EPYC).", "Our DFT code, r²SCAN DFPT Γ-point phonons, permittivity and Born charges with their ground state (2 atoms, 7×7×7 k-mesh, 9×9×9 k-mesh for the density and further k-points of its own for the field's response): 11 s on 4 vCPUs (AMD EPYC).", "pydefect, finite-size charge corrections, 48 runs: 2 to 3 s each on 4 vCPUs, summing to 1.9 min.", "Its runs, timed or not, include those on the perfect crystal, and any on an element, but not those behind its hull of competing phases."]}}